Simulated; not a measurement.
{"material": "amorphous SiO₂/largely crystalline HfO₂ with an oxide layer of 50% Ce and 50% Cs, at 3.6×10¹⁴ cations/cm²", "family": "thinner and thicker dipole layers between amorphous silica and largely crystalline hafnia", "design": {"dopant": "Ce", "codopant": "Cs", "share": 50, "cations": 4}, "added_cations_1e14_per_cm2": {"Ce": 1.81, "Cs": 1.81}, "method": "Learned potentials made this structure. NEP89 quenched the two films, and PET-MAD relaxed them, and then, with every mass set to 25 u, melted the middle of the stack at 5000 K, held it at 3200 K for 4.5 ps, cooled it to 1400 K in 9 ps and then to 100 K, and relaxed it. r²SCAN at 500 eV (PAW, Γ point, dipole correction) then relaxed it for up to 12 steps, towards 0.12 eV/Å. Atoms tagged 0 stayed where the potentials put them, and those tagged 2 moved as one body. The undoped stacks' and crystalline oxides' values were calculated beforehand in the DFT code, with the same PAW files. A threshold shift is the vacuum step of a blank, which is the same stack with a layer of HfO₂, less this stack's. The blank's layer has as many cations as this one. What HSE06 adds to the blank is taken from a blank with eight. No cell was tested for whether bonds still join the silica to the hafnia.", "check_against_measurements": "At this dose the method failed its check. With La, Al and Y, mean shifts from the blank were 0.165 V off, where predicting no shift gives 0.166, though the three came out in the measured order. From the stack with no layer, which wasn't the check's zero, they were 0.05 V off. The measured values were interpolated or scaled from other doses, and the other elements and quantities are unchecked at this one. No measured shift was compared for Ce. No measured shift was compared for Cs.", "limits": "There is no silicon channel, gate metal or fixed charge, and the layer was put at the interface by hand. The potentials have no explicit long-range electrostatics. PET-MAD's energies favour large dipoles more than r²SCAN's do, so it probably exaggerates differences between layers. The slab's free faces can set its gap. The melt's height is fixed by an assumed volume for each oxide, which the added thickness mostly repeats.", "note": "This is one small glass. Its step scatters from glass to glass by 0.6 to 1.2 V, depending on the layer, so only the mean of many is a prediction. A state's shares are as the DFT code divides it among the atoms, and another division would give other shares.", "zero_of_the_shifts": "The blank only adds HfO₂ to HfO₂, which should shift nothing, yet its vacuum step lies 0.21 ± 0.05 V from that of the stack with no layer, for an unknown cause. So the zero of these shifts is unsure by about that much, and those from the blank were mostly more negative than the measured ones.", "threshold_shift_of_all_cells_V": {"mean": -0.886, "standard_error": 0.075, "cells": 119, "mean_from_the_stack_with_no_layer": -0.658}, "r2SCAN": {"vacuum_step_hafnia_less_silica_eV": -0.535, "slab_gap_eV": 2.258, "highest_filled_state_shares": {"Si": 0.01, "O": 0.8, "Hf": 0.0, "Cs": 0.02, "Ce": 0.17}, "lowest_empty_state_shares": {"Si": 0.0, "O": 0.03, "Hf": 0.0, "Cs": 0.0, "Ce": 0.97}, "threshold_shift_V": -1.285, "largest_force_left_eV_per_angstrom": 0.056, "dopants": {"Ce": {"effective_coordination_number": 2.45, "oxygen_bond_angstrom": 1.99, "share_of_its_oxygens_on_Si": 0.67, "share_of_its_oxygens_on_Hf": 0.0}, "Cs": {"effective_coordination_number": 8.04, "oxygen_bond_angstrom": 3.134, "share_of_its_oxygens_on_Si": 0.59, "share_of_its_oxygens_on_Hf": 0.47}}, "Si_O_Si_bridges": 45, "oxygens_on_one_Si": 7, "O_O_bonds": 0}, "structure_from_the_learned_potentials": {"cell_angstrom": [10.5, 10.5, 28.0], "elements": "Si Si Si O O O O O Si O O O O O O O O O Si O Si O O O Si O O O O O Si O Si O O Si Si O Si Si Si O O O Si O O O Si O O Si O Si Si O O O O O O O O Si O O O Si Si O Si Si Hf O O Hf Hf O Hf O O O O O O Hf O Hf O Hf Hf O O Hf Hf O O O O Hf O O Hf O O O O Hf Hf Hf O Hf O O O O O Hf O O O O O Hf O Hf Hf O Hf O O O Hf O Hf O O O O O Hf O O O O O Cs O Cs O Ce O Ce", "tags": "101000110010010110110100101010110101100011110110011011010001100101011000122122212221121222221212122211121121112211112121112121221111222221211121111111111", "positions_angstrom": [[6.104, 7.412, 11.278], [5.356, 6.507, 5.87], [5.415, 1.883, 9.219], [4.18, 5.397, 5.709], [1.628, 4.806, 5.637], [1.114, 8.47, 7.804], [5.138, 3.124, 10.294], [3.543, 4.681, 13.079], [8.049, 5.33, 6.082], [6.78, 2.412, 8.534], [0.366, 3.095, 12.193], [6.089, 2.103, 6.018], [2.906, 4.525, 7.933], [0.463, 0.794, 16.741], [0.042, 10.028, 6.005], [2.841, 2.265, 12.217], [7.358, 6.362, 11.305], [6.75, 5.894, 5.276], [2.729, 5.628, 9.13], [6.548, 8.761, 12.0], [1.043, 8.726, 6.212], [5.548, 7.828, 9.794], [2.514, 9.02, 5.652], [9.442, 9.755, 8.338], [0.344, 1.886, 9.483], [4.476, 9.098, 7.556], [1.073, 0.923, 10.641], [7.927, 3.803, 6.59], [9.297, 1.463, 13.045], [8.487, 1.21, 6.787], [8.784, 5.572, 11.232], [1.424, 3.098, 9.832], [0.017, 8.71, 8.962], [10.056, 6.49, 11.686], [3.513, 2.834, 5.996], [3.632, 3.068, 13.404], [7.885, 8.686, 15.317], [0.571, 7.324, 5.551], [4.574, 1.642, 6.369], [4.758, 7.742, 8.39], [5.835, 2.258, 11.519], [8.675, 4.249, 12.15], [5.633, 0.857, 10.532], [7.414, 2.183, 11.782], [0.358, 5.767, 5.99], [9.4, 2.162, 10.25], [0.833, 8.555, 10.382], [5.62, 6.753, 7.452], [9.351, 6.058, 8.516], [1.287, 6.02, 9.779], [8.979, 5.043, 9.698], [4.083, 9.208, 5.975], [3.578, 5.218, 10.454], [0.944, 7.029, 11.025], [9.804, 0.37, 7.209], [9.468, 7.498, 9.186], [4.896, 7.964, 5.251], [0.142, 5.61, 7.611], [4.504, 1.344, 7.974], [7.755, 9.071, 16.924], [4.888, 6.727, 12.149], [0.369, 1.413, 7.914], [4.37, 0.25, 5.551], [3.528, 5.852, 11.945], [9.456, 5.36, 5.255], [2.22, 6.851, 12.052], [3.315, 7.041, 8.556], [1.532, 2.372, 11.364], [9.228, 2.688, 11.902], [8.207, 6.273, 7.402], [3.06, 4.377, 6.31], [7.349, 2.369, 6.998], [6.218, 7.624, 17.375], [9.841, 5.219, 22.693], [6.344, 8.026, 22.749], [8.028, 10.207, 18.621], [1.094, 9.177, 22.318], [9.843, 10.469, 22.694], [8.091, 3.926, 22.322], [4.742, 1.137, 17.052], [1.093, 7.707, 20.927], [1.091, 5.182, 20.735], [2.841, 5.219, 22.689], [1.101, 3.337, 17.078], [1.23, 8.763, 16.956], [2.843, 1.343, 21.219], [3.238, 2.694, 14.906], [8.094, 9.176, 22.322], [6.339, 2.776, 22.749], [6.342, 1.34, 21.224], [1.092, 3.927, 22.317], [8.09, 2.455, 20.936], [6.408, 3.819, 18.951], [2.843, 6.593, 21.219], [8.146, 5.017, 18.613], [4.601, 10.432, 20.736], [4.465, 8.838, 17.041], [2.843, 8.029, 22.744], [4.598, 5.183, 20.737], [4.593, 3.927, 22.319], [2.968, 3.823, 18.643], [2.852, 6.31, 19.113], [1.047, 10.242, 18.449], [8.093, 7.706, 20.933], [9.444, 8.137, 15.342], [8.127, 6.463, 17.199], [8.092, 5.18, 20.739], [2.841, 7.615, 17.56], [9.981, 7.514, 17.297], [3.101, 2.534, 16.999], [4.595, 7.707, 20.931], [9.84, 1.341, 21.222], [8.054, 1.142, 17.188], [8.11, 3.611, 17.016], [1.706, 10.203, 13.932], [6.333, 6.34, 19.051], [8.092, 10.43, 20.739], [6.414, 2.392, 17.539], [6.342, 5.217, 22.696], [9.779, 9.05, 18.623], [4.843, 3.65, 16.958], [1.144, 6.258, 17.128], [1.091, 10.432, 20.735], [9.794, 2.353, 17.472], [9.846, 8.028, 22.745], [4.525, 10.245, 18.558], [4.596, 9.177, 22.32], [1.09, 2.456, 20.928], [1.139, 4.84, 18.595], [2.716, 1.103, 18.667], [6.324, 1.095, 19.111], [9.856, 3.813, 18.896], [6.344, 6.59, 21.223], [4.593, 2.457, 20.93], [9.842, 6.592, 21.221], [6.343, 10.467, 22.698], [2.844, 10.469, 22.688], [9.865, 1.086, 19.088], [2.84, 2.779, 22.743], [7.841, 9.984, 14.372], [4.669, 4.97, 18.605], [9.685, 9.36, 12.512], [9.843, 2.778, 22.746], [4.539, 6.356, 17.122], [9.896, 6.314, 19.059], [6.267, 9.079, 18.859], [6.786, 4.928, 14.463], [5.165, 2.55, 12.976], [4.465, 9.624, 14.054], [2.793, 9.076, 18.945], [10.47, 10.311, 14.479], [6.616, 7.691, 15.27], [8.068, 10.296, 12.075]]}, "structure_after_r2SCAN": {"cell_angstrom": [10.5, 10.5, 28.0], "elements": "Si Si Si O O O O O Si O O O O O O O O O Si O Si O O O Si O O O O O Si O Si O O Si Si O Si Si Si O O O Si O O O Si O O Si O Si Si O O O O O O O O Si O O O Si Si O Si Si Hf O O Hf Hf O Hf O O O O O O Hf O Hf O Hf Hf O O Hf Hf O O O O Hf O O Hf O O O O Hf Hf Hf O Hf O O O O O Hf O O O O O Hf O Hf Hf O Hf O O O Hf O Hf O O O O O Hf O O O O O Cs O Cs O Ce O Ce", "tags": "101000110010010110110100101010110101100011110110011011010001100101011000122122212221121222221212122211121121112211112121112121221111222221211121111111111", "positions_angstrom": [[6.138, 7.534, 11.236], [5.356, 6.507, 5.87], [5.397, 1.929, 9.214], [4.18, 5.397, 5.709], [1.628, 4.806, 5.637], [1.114, 8.47, 7.804], [5.146, 3.223, 10.225], [3.584, 4.867, 13.073], [8.049, 5.33, 6.082], [6.78, 2.412, 8.534], [0.37, 3.297, 12.081], [6.089, 2.103, 6.018], [2.906, 4.525, 7.933], [0.369, 1.214, 16.445], [0.042, 10.028, 6.005], [2.891, 2.519, 12.018], [7.364, 6.454, 11.274], [6.75, 5.894, 5.276], [2.718, 5.636, 9.128], [6.618, 8.889, 11.885], [1.043, 8.726, 6.212], [5.579, 7.888, 9.75], [2.514, 9.02, 5.652], [9.442, 9.755, 8.338], [0.319, 1.965, 9.444], [4.476, 9.098, 7.556], [1.076, 1.066, 10.624], [7.927, 3.803, 6.59], [9.354, 1.604, 12.935], [8.487, 1.21, 6.787], [8.785, 5.666, 11.231], [1.367, 3.211, 9.709], [0.017, 8.71, 8.962], [10.061, 6.573, 11.682], [3.513, 2.834, 5.996], [3.599, 3.246, 13.286], [7.72, 9.015, 14.983], [0.571, 7.324, 5.551], [4.574, 1.642, 6.369], [4.758, 7.742, 8.39], [5.832, 2.4, 11.485], [8.662, 4.366, 12.168], [5.599, 0.958, 10.564], [7.406, 2.335, 11.72], [0.358, 5.767, 5.99], [9.373, 2.247, 10.192], [0.839, 8.606, 10.364], [5.62, 6.753, 7.452], [9.351, 6.058, 8.516], [1.282, 6.06, 9.78], [8.982, 5.075, 9.718], [4.083, 9.208, 5.975], [3.571, 5.273, 10.462], [0.95, 7.088, 11.012], [9.804, 0.37, 7.209], [9.468, 7.505, 9.176], [4.896, 7.964, 5.251], [0.142, 5.61, 7.611], [4.504, 1.344, 7.974], [7.595, 9.426, 16.58], [4.894, 6.885, 12.086], [0.369, 1.413, 7.914], [4.37, 0.25, 5.551], [3.549, 5.997, 11.91], [9.456, 5.36, 5.255], [2.226, 6.957, 12.029], [3.315, 7.041, 8.556], [1.515, 2.553, 11.251], [9.232, 2.831, 11.847], [8.207, 6.273, 7.402], [3.06, 4.377, 6.31], [7.349, 2.369, 6.998], [6.01, 7.999, 17.027], [9.635, 5.604, 22.333], [6.138, 8.411, 22.388], [7.833, 10.594, 18.263], [0.888, 9.562, 21.958], [9.637, 10.854, 22.334], [7.886, 4.312, 21.962], [4.542, 1.489, 16.756], [0.887, 8.092, 20.567], [0.885, 5.568, 20.375], [2.635, 5.605, 22.329], [0.904, 3.747, 16.746], [0.992, 9.153, 16.588], [2.637, 1.729, 20.859], [3.034, 2.821, 14.698], [7.889, 9.561, 21.962], [6.134, 3.162, 22.389], [6.136, 1.725, 20.864], [0.886, 4.312, 21.957], [7.884, 2.841, 20.576], [6.194, 4.192, 18.605], [2.637, 6.979, 20.859], [7.929, 5.382, 18.268], [4.395, 10.818, 20.376], [4.273, 9.21, 16.69], [2.638, 8.415, 22.384], [4.392, 5.569, 20.377], [4.387, 4.312, 21.959], [2.751, 4.205, 18.352], [2.65, 6.703, 18.742], [0.842, 10.61, 18.129], [7.887, 8.092, 20.573], [9.251, 8.407, 15.01], [7.919, 6.823, 16.866], [7.886, 5.565, 20.379], [2.635, 7.991, 17.178], [9.771, 7.876, 16.979], [2.86, 2.859, 16.771], [4.389, 8.093, 20.571], [9.634, 1.726, 20.862], [7.872, 1.516, 16.828], [7.902, 3.987, 16.682], [1.746, 10.379, 13.785], [6.118, 6.716, 18.69], [7.886, 10.816, 20.379], [6.203, 2.764, 17.202], [6.136, 5.602, 22.336], [9.583, 9.434, 18.287], [4.604, 4.0, 16.64], [0.935, 6.644, 16.778], [0.885, 10.818, 20.375], [9.601, 2.748, 17.13], [9.64, 8.414, 22.385], [4.338, 10.597, 18.22], [4.39, 9.562, 21.96], [0.884, 2.841, 20.568], [0.934, 5.23, 18.248], [2.524, 1.481, 18.407], [6.144, 1.467, 18.758], [9.648, 4.189, 18.549], [6.138, 6.976, 20.863], [4.387, 2.843, 20.57], [9.636, 6.977, 20.861], [6.137, 10.852, 22.338], [2.638, 10.855, 22.328], [9.666, 1.469, 18.73], [2.635, 3.165, 22.383], [7.708, 10.315, 14.053], [4.453, 5.346, 18.248], [9.708, 9.51, 12.366], [9.637, 3.164, 22.386], [4.335, 6.724, 16.756], [9.693, 6.686, 18.71], [6.079, 9.452, 18.5], [6.672, 5.272, 14.27], [5.148, 2.714, 12.934], [4.474, 10.054, 13.722], [2.584, 9.444, 18.566], [10.51, 10.482, 14.327], [6.43, 8.048, 14.933], [8.13, 10.458, 11.844]]}, "run_times": ["melt and quench of 2 cells with the learned potential PET-MAD, 64 runs (153 atoms): 3,071 to 5,132 s each on 4 vCPUs (AMD EPYC, Intel Xeon).", "r²SCAN relaxation, 125 runs (153 atoms): 310 to 4,930 s each on 16 vCPUs (AMD EPYC, Intel Xeon).", "HSE06 single point, 4 runs (153 atoms): 398 to 984 s each on 16 vCPUs (AMD EPYC, Intel Xeon).", "r²SCAN relaxation, with no result as it passed its time limit: 21,604 s on 16 vCPUs (AMD EPYC)."]}